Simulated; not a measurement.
{"formula": "BaSi6N8", "space_group": "Imm2", "property": "elastic stiffness", "method": {"name": "r²SCAN, from the stresses under strains of about 1% with the atoms relaxed, at 0 K", "program": "dft", "known_error": "In our tests of r²SCAN on semiconductors and insulators without moments, the bulk modulus was typically 6% from the measured one (167 crystals), and the shear modulus 4%, mostly too high (57)."}, "notes": ["The constants are the independent ones, in Voigt's notation, with x along a and y in the plane of a and b.", "The first three moduli are a polycrystal's, as Hill's means of Reuss's and Voigt's bounds, and they give the sound speeds and the Debye temperature. The hydrostatic bulk modulus is a single crystal's, in the limit of zero pressure. The minimum conductivity is Cahill's estimate of what vibrations alone would carry in the same solid fully disordered, at high temperature, and isn't the crystal's.", "An elastically stable crystal can still have unstable vibrations.", "The remaining notes are on the crystal's structure and ground state.", "The gap in r²SCAN is typically 20 to 30% too narrow, by our tests."], "values": {"bulk_modulus_GPa": 171, "shear_modulus_GPa": 115, "young_modulus_GPa": 282, "poisson_ratio": 0.23, "elastically_stable": true, "elastic_constants_GPa": {"C11": 299, "C12": 95.8, "C13": 86.6, "C22": 347, "C23": 71.1, "C33": 392, "C44": 84.1, "C55": 145, "C66": 97.9}, "density_g_per_cm3": 3.86, "hydrostatic_bulk_modulus_GPa": 171, "bulk_modulus_bounds_GPa": [171, 172], "shear_modulus_bounds_GPa": [112, 118], "universal_anisotropy_index": 0.27, "bulk_over_shear_modulus": 1.49, "young_moduli_along_x_y_z_GPa": [261, 312, 361], "linear_compressibilities_along_x_y_z_per_TPa": [2.24, 1.91, 1.71], "longitudinal_sound_speed_km_per_s": 9.17, "transverse_sound_speed_km_per_s": 5.45, "mean_sound_speed_km_per_s": 6.04, "debye_temperature_K": 786, "minimum_lattice_thermal_conductivity_W_per_m_K": 2.1}, "structure": {"cell": {"a": 7.938, "b": 9.357, "c": 4.841}, "sites": [["Ba", "2a", 0, 0, 0], ["Si", "4d", 0, 0.3715, 0.4835], ["Si", "8e", 0.2011, 0.3391, 0.9884], ["N", "4c", 0.2154, 0, 0.5445], ["N", "4d", 0, 0.3176, 0.1386], ["N", "8e", 0.1794, 0.2982, 0.6371]], "relaxed_in": "r²SCAN", "starting_structure": "a calculated one from the Materials Project"}, "ground_state": {"method": "r²SCAN", "program": "dft", "energy_above_hull_meV_per_atom": 0, "magnetic_order": "none"}, "run_times": {"this_property": ["r²SCAN relaxation in a fixed cell for the elastic constants, 7 runs (15 atoms, 96 k-points): from 8 s (3 steps) to 39 s (6 steps) on 16 vCPUs, summing to 2.6 min."]}}